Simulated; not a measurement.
{"formula": "ZrIr6Zn5", "space_group": "Cmmm", "property": "optical response and colour of a metal", "method": {"name": "r²SCAN", "program": "dft", "known_error": "In our tests on 21 metals, its reflectance near 633 nm missed the measured one by 4 percentage points in the median, but by 19 to 28 in copper, TiN and AuAl₂, and in an earlier test by 38 in VN."}, "notes": ["The spectrum is that of independent particles, without local fields or spin–orbit coupling. The free electrons' damping isn't calculated, but taken as 0.1 eV. The transitions between bands are smeared by 0.1 eV, and their lifetimes, which would smooth peaks and dips, are left out.", "A reflectance is a flat surface's at normal incidence, and the colour is that of its mirror reflection in daylight. They and ε are means over polarisations. The film is free-standing and has that mean ε, and the sunlight is AM1.5G. The sphere is far smaller than the wavelength, and a value for a range is a mean over photon energy.", "The lowest plasmon is taken as the first energy at which ε₁ rises through zero with an ε₂ under 2, or under 5 if that zero is sharp. The strongest peak of energy loss can lie far higher. Over 8 eV ε₁ often grazes zero, so the plasmon can be many eV wide, and another zero could have counted. Its energy hasn't been tested against measurement."], "values": {"unscreened_plasma_energy_of_free_electrons_eV": 5.58, "least_unscreened_plasma_energy_over_polarisations_eV": 5.26, "polarisation_of_plasmon_and_onset": "along a", "lowest_plasmon_eV": 19.35, "interband_onset_eV": null, "reflectance_percent": {"450 nm": 47, "550 nm": 46, "633 nm": 47, "650 nm": 47}, "permittivity_at_633_nm": {"ε1": 2.8, "ε2": 16}, "interband_ε2": {"0.5 eV": 65, "0.75 eV": 36, "1 eV": 20, "1.25 eV": 14, "1.5 eV": 13, "2 eV": 16, "3 eV": 15, "5 eV": 9.3}, "colour_CIELAB": {"L*": 74, "a*": 0, "b*": 0, "C*": 0}, "sunlight_absorbed_by_an_opaque_piece_percent": 42, "daylight_through_a_10_nm_film_percent": 28, "width_of_hyperbolic_range_eV": 0.0, "absorption_of_a_small_sphere_in_water_um2_per_um3": {"400 to 700 nm": 14, "700 to 1350 nm": 7.5}, "mean_interband_ε2_from_800_to_2500_nm": 26}, "structure": {"cell": {"a": 4.318, "b": 12.888, "c": 6.128}, "sites": [["Zr", "2a", 0, 0, 0], ["Ir", "4l", 0, 0.5, 0.2633], ["Ir", "8n", 0, 0.1721, 0.2556], ["Zn", "2d", 0, 0, 0.5], ["Zn", "4i", 0, 0.3352, 0], ["Zn", "4j", 0, 0.3354, 0.5]], "relaxed_in": "r²SCAN", "starting_structure": "a calculated one from the Alexandria database"}, "ground_state": {"method": "r²SCAN", "program": "dft", "energy_above_hull_meV_per_atom": 71, "magnetic_order": "none"}, "notes_on_the_results": {"notes": ["The free electrons' plasma energy is 5.58 eV (6.0 along a, 5.4 along b and 5.3 along c). The plasmon is given for light polarised along a, where the crystal conducts best. That polarisation's ε₁ first rises through zero at 1.66 eV, but with an ε₂ of 14 that is too damped to count as a plasmon. The lowest zero that is sharp, or has little loss, is the plasmon at 19.35 eV.", "For light polarised along a, the ε₂ of the transitions between bands is already over 1 at 0.3 eV, the lowest energy that is looked at, so no onset is given. A clear window, in which it stays under 1 just above the plasmon, is looked for only where the plasmon lies under 5 eV.", "At 633 nm, depending on the polarisation, it reflects 46% along a, 48% along b and 47% along c, a contrast of 2 points.", "The absorption of a small sphere of it in water has no strong, clear peak between 0.5 and 5 eV, but rises to 55 μm² per μm³ by 5 eV. The sphere's plasmon needs ε₁ near −3.5 and a small ε₂.", "From 6.99 eV to 7.58 eV, ε₁ is negative for one polarisation and positive for another, and that is the widest of several such stretches. But to count as hyperbolic it has to be larger in size than ε₂ in both, and no such range is 0.05 eV wide. Within that stretch it comes nearest at 7.08 eV, where ε is 0.26 + 6.1i along a, −0.11 + 6.3i along b and −0.38 + 5.4i along c."]}, "run_times": {"this_property": ["r²SCAN single point with independent-particle optics (12 atoms, 360 k-points, 180-point k-mesh for the optics, 177 bands, k·p interpolation between the k-points): 3.6 min on 4 vCPUs (Intel Xeon)."]}}